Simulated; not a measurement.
{"formula": "Ca2LaAu2", "space_group": "Pmmn", "property": "orbital make-up of the electronic states", "method": {"name": "r²SCAN, with Löwdin's projections of the states", "program": "our DFT code", "known_error": "In our tests on 61 crystals, our DFT code and VASP agreed within 0.05 eV on a centre and 1 point on a share nine times in ten, but another choice of orbitals often changes a share by 10 to 60% of itself, and typically moves a centre by 0.1 eV, or by 0.3 for an early metal's d and 0.7 for a metal's p."}, "notes": ["Our DFT code projects the states on free atoms' orbitals, made orthogonal by Löwdin's method, and our own script averages over energy, so counts and shares are approximate.", "A shell's centre is the mean energy of the middle 80% of its filled states, over all its element's atoms, and its marks are the means around their 10% and 90% points. Its count includes its share of the bonds, so a formally empty shell has one too.", "Energies are from the Fermi level, and states are counted down to −12 eV, or −17 for La 5d. A shell may have gaps between its marks, so its centre is a mean and needn't be a level. Weight in a distant band can pull a mark far out, and the centre too.", "Densities of states are of both spins, and are converged to about 5%, except beside narrow peaks and in dips. Those at the Fermi level are averaged over about 0.1 eV, so beside a steep edge they take in its tail.", "The rest of the states lies in shells that aren't named, such as most elements' outer s, or in no orbital, as between the atoms. Most metals' empty p shells aren't projected on, so their neighbours' counts and shares take in part of that weight.", "The empty d shell of Ca is projected on for the shares, and not for the counts.", "The d shells of Ca and La are wide enough to take in part of the neighbours' states, so their weight in the filled states and at the Fermi level can be too high.", "The f shell of La is empty in the free atom, so its count is mixed in from other states, and its weight in the filled states and at the Fermi level depends much on the projection.", "These states are calculated without spin–orbit coupling, which would split Au 5d."], "values": {"filled_shells": {"La 5d": {"electrons_per_atom": 2.6, "centre_eV": -2.03, "lower_mark_eV": -5.3, "upper_mark_eV": -0.2}, "La 4f": {"electrons_per_atom": 0.2, "centre_eV": -2.37, "lower_mark_eV": -5.1, "upper_mark_eV": -0.1}, "Au 5d": {"electrons_per_atom": 9.7, "centre_eV": -4.94, "lower_mark_eV": -5.3, "upper_mark_eV": -4.5}}, "states_at_the_fermi_level_per_eV_per_atom": 0.77, "mean_states_per_eV_per_atom_in_ranges_from_the_fermi_level": {"−1.5 to 0 eV": 0.55, "−0.3 to 0 eV": 0.64, "0 to 0.3 eV": 1.02, "0 to 1.5 eV": 0.96}, "shares_at_the_fermi_level_percent": {"La 5d": 34, "Ca 3d": 27, "La 4f": 4, "Au 5d": 3, "the rest": 32}, "states_at_the_fermi_level_per_eV_per_atom_of_its_element": {"Ca 3d": 0.53, "La 5d": 1.33, "La 4f": 0.14, "Au 5d": 0.055}}, "structure": {"origin_choice": 2, "cell": {"a": 5.092, "b": 5.206, "c": 11.003}, "sites": [["Ca", "2a", 0.25, 0.25, 0.0048], ["Ca", "2a", 0.25, 0.25, 0.3304], ["La", "2a", 0.25, 0.25, 0.6649], ["Au", "2b", 0.25, 0.75, 0.1634], ["Au", "2b", 0.25, 0.75, 0.5097]], "relaxed_in": "r²SCAN", "starting_structure": "a calculated one from the Alexandria database"}, "ground_state": {"method": "r²SCAN", "program": "our DFT code", "energy_above_hull_meV_per_atom": 64, "magnetic_order": "none"}, "notes_on_the_results": {"notes": ["Within 1.5 eV of the Fermi level the density of states, per eV and atom and averaged over about 0.1 eV, is highest (1.70) at +1.45 eV. Within 1.5 eV of the Fermi level it is lowest (0.27) at −1.00 eV."]}, "run_times": {"this_property": ["Our DFT code, r²SCAN single point with density of states, 2 runs (10 atoms, 196 k-points, 1,014-point k-mesh for the density of states): 22 to 60 s each on 16 vCPUs.", "Of these, the runs added for the analysis of the shells (methods run: r²SCAN) used 5.9 vCPU-minutes.", "Of these, the runs added for the analysis of the Fermi level (methods run: r²SCAN) used 16 vCPU-minutes.", "A calculation may also rest on runs that weren't added for it."]}}